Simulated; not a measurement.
{"property": "hyperfine couplings of a paramagnetic defect, as ESR and ENDOR would see them", "host": "silicon", "formula": "Si", "defect": "Mn on a site of Si", "symbol": "Mn_Si", "charge": -1, "spin_S": "2", "method": "Every coupling is calculated by DFT, and not measured, in the plane-wave PAW program VASP 6.6.1 (a patched build), with the tensors as in Szász, Hornos, Marsman and Gali (Phys. Rev. B 88, 075202). Each is under its method's name: the screened hybrid HSE06; DD-PBE0, an unscreened hybrid with a share of 1/ε∞ = 0.089 of exact exchange (with ε∞ from HSE06 in our DFT code); the meta-GGA r²SCAN; or the GGA PBEsol. With less exact exchange a trapped carrier tends to spread further. The cell has 216 sites, on r²SCAN's lattice from our DFT code, with the Γ point alone, a cutoff of 400 eV and the PAW files Mn_pv and Si_GW. The starting structure and the spin came from an earlier search over sites, shapes and spins, in r²SCAN and HSE06 in our DFT code. That state was first relaxed more tightly in HSE06 in that program. HSE06 relaxed it at that spin, aiming at forces under 0.05 eV/Å. Each method was then made self-consistent at that one structure and spin, from HSE06's orbitals. To show the one k-point's error, which is probably smaller in the hybrids, PBEsol was also run on a 2×2×2 Monkhorst–Pack mesh. The contact term includes VASP's perturbative term for the core's polarisation at Mn, which VASP finds with a GGA's potential in every method. It leaves out the frozen core's polarisation at Si. No zero-field splitting is given, since this method can't give one for spins on heavier atoms or on separate anions. The calculation is scalar-relativistic, with no spin–orbit coupling, and so has no g shift and no orbital term. It has no vibrations either. Nuclear spins, moments and abundances are from EasySpin's table, after Stone (IAEA INDC(NDS)-0658 and 0650).", "lab_check": "For transition-metal guests' own nuclei, the method missed its check against 28 measured couplings: HSE06's median error in a coupling's size was 39%, with 8 within 30%. DD-PBE0's was 39%, r²SCAN's 51% and PBEsol's 48%. Even the 16 d³ and d⁵ ions of V to Fe, which have little orbital moment, were all too small in size in HSE06, by 30 to 57%. The 5 d⁷ and d⁸ ions of Co, Ni and Cu, whose orbital term is left out, were all too large, by 15 to 216%. For nuclei other than transition-metal guests' own, the method passed its check against 73 measured couplings of 45 centres: HSE06's median error in a coupling's size was 7%, with 65 within 30%. DD-PBE0's was 7%, r²SCAN's 10% and PBEsol's 19%. HSE06's median error in 16 measured quadrupole couplings' sizes was 8%, and 58 of 71 centres had the point group of their source's model. Signs weren't checked, and many of the measured values were read from abstracts or from others' tables. Another 8 measured centres have no finished calculation.", "known_error": "In tests in HSE06 on a few centres, the largest coupling of the atom with the most spin changed by up to 7% in a cell twice as large (5 centres, in SiC, AlN, Si₃N₄ and HfO₂), by up to 3% with a higher cutoff and finer grids (9 centres), and by under 1% when relaxed further (10). In the first two of those tests, weaker couplings changed by up to 11% and 6%. All of those were at the Γ point. For five more centres in smaller cells of InGaZnO₄, In₂O₃ and ZnO, three of them at a mean-value point, the higher cutoff and finer grids changed none by over 4%. In narrower gaps the spin reaches further, and the errors are larger: for Se⁺ in Si, in PBEsol, 512 sites on a mesh changed the nearest Si's coupling by about 20%, and a weaker one by over a factor of two. Each PAW file was tested on a few small radicals or free ions, against all-electron X2C in PySCF in the same functional, with the coupling's operator by our own code. Each isotope below has VASP's error in a for the worst test with s-like spin, and for the worst with pure p or d spin, whose a comes from polarisation alone, where there was such a test. Those errors are percentages of the all-electron HSE06 value, and a positive one lies on the side away from zero. With p or d spin, much of r²SCAN's and PBEsol's difference from HSE06 in a is this error in the core's treatment, so b and the atoms' spins compare the functionals more fairly. The field gradients weren't tested in that way. Quadrupole couplings of B, Zn, Ga, Ge and In may be somewhat off. Searching 47 defects again, with three times the random moves, found a state that was over 0.1 eV lower at 5 of their 154 stable charges (3%), all in oxides.", "definitions": "Couplings are for H = S·A·I, with the state's whole spin S, and include the sign of the isotope's magnetic moment. The isotropic part a is the contact term. The axial part b is half of the dipolar principal value of largest size, so an axial tensor has a + 2b along its axis and a − b across it. At g = 2, 28.0 MHz splits a line by 1 mT. Vzz is the electric field gradient's principal value of largest size, and η is |Vxx − Vyy|/|Vzz|. In the methods other than HSE06, b and Vzz are from the principal values whose axes lie nearest to HSE06's. An atom's spin is the net spin, in electrons, of all the space that is nearer to it than to any other atom, so a vacancy's is shared among its neighbours. The parts by angular momentum are those within its PAW sphere, which misses much of a diffuse orbital and can take in some of a neighbour's. Places are in Å from the defect's middle. They and the axes are in the Cartesian frame of the primitive cell below. A small v is a vacancy.", "notes": ["Spin lies in the d shell of Mn. Except in high-spin d⁵ and octahedral d³, the missing orbital term can change its couplings by up to a factor of three, or even their sign."], "structure_in_HSE06": {"in_words": "One Mn lies on a 4-fold site of Si, with 4 Si at 2.44 Å.", "atoms_as_element_x_y_z_spin": ["Mn 0.00 0.00 0.00 4.33", "Si -1.44 -1.34 1.44 -0.08", "Si -1.44 1.34 -1.45 -0.08", "Si 1.45 1.34 1.44 -0.08", "Si 1.45 -1.34 -1.44 -0.08"]}, "spin_on_all_atoms_by_element": {"HSE06": {"Mn": 4.33, "Si": -0.33}, "DD-PBE0": {"Mn": 3.99, "Si": 0.01}, "r²SCAN": {"Mn": 4.05, "Si": -0.05}, "PBEsol": {"Mn": 3.66, "Si": 0.34}, "PBEsol on the mesh": {"Mn": 3.71, "Si": 0.29}}, "isotopes": {"⁵⁵Mn": {"I": "5/2", "γ/2π_MHz/T": 10.529, "Q_barn": 0.33, "natural_abundance_percent": 100.0, "tests_on_radicals": {"with pure d spin": {"all_electron_a_in_HSE06_MHz": -291, "VASP's_error_percent": {"HSE06": -9, "r²SCAN": 13, "PBEsol": 0}}}}, "²⁹Si": {"I": "1/2", "γ/2π_MHz/T": -8.465, "natural_abundance_percent": 4.6832, "tests_on_radicals": {"with s-like spin": {"all_electron_a_in_HSE06_MHz": -416, "VASP's_error_percent": {"HSE06": 1, "r²SCAN": -5, "PBEsol": 2}}, "with pure p spin": {"all_electron_a_in_HSE06_MHz": -145, "VASP's_error_percent": {"HSE06": 3, "r²SCAN": -15, "PBEsol": 8}}, "VASP's_error_in_b_in_HSE06_percent": -1}}}, "about_the_shells": "No symmetry was imposed on the runs. The approximate point group has those of the crystal's operations that keep the nearby atoms within 0.07 Å (0.2 Å in a flexible network, if its bonds match), and the main spins and their couplings within 15%, in HSE06 or on a mesh if one was run. Spins and tensors are averaged over it, since the supercell and its k-point often have less symmetry than the defect. Where they split like nuclei by more than that, the group found is too low. A shell is the nuclei of one element that lie about as far from the defect's middle and whose principal values match within about 5% of the largest, by symmetry or by chance. Its values are their mean, and its place, neighbours and axis are those of one of them. Only the defect's own atoms, those with the most spin and the most strongly coupled are given, and none that lies nearly as close to the defect's image in the next cell. The values are for one frozen structure, whose spin can be gathered on fewer atoms than ESR finds. A real centre that hops or tunnels between like distortions shows their average, and one on another of the host's sites may differ.", "approximate_point_group": "D2d", "shells": [{"nucleus": "⁵⁵Mn", "count": 1, "role": "the defect's own and the one with the most spin in HSE06", "place_Å": "0.00 0.00 0.00", "neighbours": "4 Si at 2.44 Å", "spin_on_each_atom": {"HSE06": 4.327, "DD-PBE0": 3.993, "r²SCAN": 4.054, "PBEsol": 3.657, "PBEsol on the mesh": 3.709}, "spin_in_its_sphere_in_HSE06": {"s": 0.04, "p": 0.046, "d": 3.942}, "isotropic_a_MHz": {"HSE06": -46.9, "DD-PBE0": -37.8, "r²SCAN": 10.9, "PBEsol": -29.6, "PBEsol on the mesh": -30.1}, "core's_part_of_a_in_HSE06_MHz": -256, "axial_b_MHz": {"HSE06": -5.95, "DD-PBE0": -2.51, "r²SCAN": -3.74, "PBEsol": -0.93, "PBEsol on the mesh": -0.06}, "principal_values_in_HSE06_MHz": [-58.8, -41.0, -41.0], "axis_of_b_in_HSE06": "0.00 1.00 0.00", "quadrupole_coupling_eQVzz/h_MHz": {"HSE06": 52.5, "DD-PBE0": 45.1, "r²SCAN": 45.6, "PBEsol": 38.8, "PBEsol on the mesh": 35.9}, "η_in_HSE06": 0.0}, {"nucleus": "²⁹Si", "count": 4, "place_Å": "1.45 -1.34 -1.44", "from_the_nearest_atom_with_the_most_spin_Å": 2.44, "neighbours": "3 Si at 2.31 to 2.35 Å and 1 Mn at 2.44 Å", "spin_on_each_atom": {"HSE06": -0.076, "DD-PBE0": -0.028, "r²SCAN": -0.039, "PBEsol": 0.009, "PBEsol on the mesh": -0.006}, "spin_in_its_sphere_in_HSE06": {"s": -0.014, "p": -0.053, "d": 0.006}, "isotropic_a_MHz": {"HSE06": 28.8, "DD-PBE0": 23.0, "r²SCAN": 26.3, "PBEsol": 21.3, "PBEsol on the mesh": 19.1}, "axial_b_MHz": {"HSE06": 2.55, "DD-PBE0": 1.34, "r²SCAN": 1.5, "PBEsol": 0.56, "PBEsol on the mesh": 0.92}, "principal_values_in_HSE06_MHz": [33.9, 26.5, 26.0], "axis_of_b_in_HSE06": "-0.51 0.70 0.51"}, {"nucleus": "²⁹Si", "count": 4, "place_Å": "-2.77 0.00 -2.78", "from_the_nearest_atom_with_the_most_spin_Å": 3.93, "neighbours": "4 Si at 2.31 to 2.36 Å", "spin_on_each_atom": {"HSE06": 0.015, "DD-PBE0": 0.018, "r²SCAN": 0.019, "PBEsol": 0.019, "PBEsol on the mesh": 0.02}, "spin_in_its_sphere_in_HSE06": {"s": 0.002, "p": 0.004, "d": 0.001}, "isotropic_a_MHz": {"HSE06": -5.05, "DD-PBE0": -5.41, "r²SCAN": -5.95, "PBEsol": -5.5, "PBEsol on the mesh": -6.19}, "axial_b_MHz": {"HSE06": -0.59, "DD-PBE0": -0.61, "r²SCAN": -0.63, "PBEsol": -0.55, "PBEsol on the mesh": -0.58}, "principal_values_in_HSE06_MHz": [-6.22, -4.48, -4.44], "axis_of_b_in_HSE06": "0.64 0.41 0.64"}, {"nucleus": "²⁹Si", "count": 8, "place_Å": "-2.72 -2.70 0.02", "from_the_nearest_atom_with_the_most_spin_Å": 3.84, "neighbours": "4 Si at 2.35 to 2.36 Å", "spin_on_each_atom": {"HSE06": -0.001, "DD-PBE0": 0.005, "r²SCAN": 0.005, "PBEsol": 0.01, "PBEsol on the mesh": 0.011}, "spin_in_its_sphere_in_HSE06": {"s": 0.002}, "isotropic_a_MHz": {"HSE06": -3.62, "DD-PBE0": -4.54, "r²SCAN": -4.86, "PBEsol": -5.23, "PBEsol on the mesh": -5.75}, "axial_b_MHz": {"HSE06": 0.13, "DD-PBE0": 0.18, "r²SCAN": 0.19, "PBEsol": 0.21, "PBEsol on the mesh": 0.22}, "principal_values_in_HSE06_MHz": [-3.83, -3.68, -3.36], "axis_of_b_in_HSE06": "-0.53 0.85 -0.01"}, {"nucleus": "²⁹Si", "count": 4, "place_Å": "-4.12 -1.36 4.12", "from_the_nearest_atom_with_the_most_spin_Å": 5.98, "neighbours": "4 Si at 2.33 to 2.36 Å", "spin_on_each_atom": {"HSE06": 0.007, "DD-PBE0": 0.011, "r²SCAN": 0.011, "PBEsol": 0.014, "PBEsol on the mesh": 0.013}, "spin_in_its_sphere_in_HSE06": {"s": 0.001, "p": 0.002}, "isotropic_a_MHz": {"HSE06": -2.17, "DD-PBE0": -3.27, "r²SCAN": -3.54, "PBEsol": -5.53, "PBEsol on the mesh": -4.67}, "axial_b_MHz": {"HSE06": -0.26, "DD-PBE0": -0.39, "r²SCAN": -0.39, "PBEsol": -0.46, "PBEsol on the mesh": -0.34}, "principal_values_in_HSE06_MHz": [-2.69, -1.96, -1.85], "axis_of_b_in_HSE06": "0.65 0.40 -0.65"}], "agreement_between_methods": {"about": "Each is against HSE06. The overlap is 1 − Σ|s − s′|/Σ(|s| + |s′|) over all atoms, and is 1 where their spins are the same. The counts and the mean are over the shells above that have a principal value of 5 MHz or more in HSE06, and the mean is of the changes' sizes, in the principal value whose axis lies nearest to that of HSE06's largest.", "DD-PBE0": {"overlap_of_the_atoms'_spins": 0.93, "shells_with_the_same_sign_of_a": "3 of 3", "same_strongest_shell": true, "mean_change_in_the_largest_principal_value_percent": 19}, "r²SCAN": {"overlap_of_the_atoms'_spins": 0.94, "shells_with_the_same_sign_of_a": "2 of 3", "same_strongest_shell": false, "mean_change_in_the_largest_principal_value_percent": 45}, "PBEsol": {"overlap_of_the_atoms'_spins": 0.85, "shells_with_the_same_sign_of_a": "3 of 3", "same_strongest_shell": true, "mean_change_in_the_largest_principal_value_percent": 29}}, "host_crystal": {"space_group": "Fd-3m", "primitive_cell_Å": ["0.0000 2.7221 -2.7221", "-2.7221 -2.7221 0.0000", "0.0000 2.7221 2.7221"], "supercell_matrix": [[-3, -6, -3], [-3, 0, 3], [-3, 0, -3]], "nearest_image_Å": 16.3}, "run_times": ["a rough start in PBEsol or PBEsol+U, an HSE06 relaxation, and the couplings in HSE06 and then in the three other methods, and in PBEsol on a mesh, in VASP (216 atoms): 19,041 s on 32 vCPUs (AMD EPYC)."]}